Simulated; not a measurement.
{"formula": "BaSi7N10", "space_group": "Pc", "property": "point defect", "of": {"defect": "Ba vacancy"}, "method": {"name": "HSE06 supercell at one k-point, with the atoms held where r²SCAN left them after a search in PBEsol, and corrected for its size", "program": "VASP 6.6.1, with our DFT code for the band gap and the permittivities, and pydefect 0.10.1 for the correction", "known_error": "This sort of defect wasn't checked systematically, but donors' levels deeper than 0.1 eV were 0.3 eV from measured ones on average, and anion vacancies' 0.5 eV; it binds localised holes less deeply than our study in r²SCAN, by up to 2 eV in the widest gaps."}, "notes": ["Charges from +4 to −2 were calculated, in a supercell of 72 atoms whose images lie 9.6 Å apart. There, at one mean-value k-point, away from Γ, VASP relaxed 61 defect structures with PBEsol, and then, with r²SCAN, the best at each charge that the defect held. A relaxation stops, often at its first step in the second functional, once it is predicted to gain under 4 meV more in the first or 8 meV in the second, and that gain is counted. One that runs out of steps may have up to 50 meV left. The size correction (after Kumagai and Oba) uses a static permittivity of 10.6 to 13.8 by axis.", "The remaining notes are on the crystal's structure and ground state.", "The gap in r²SCAN is typically 20 to 30% too narrow, by our tests."], "caution": "Some of these results are doubtful; see the notes after them.", "structure": {"cell": {"a": 6.873, "b": 6.718, "c": 9.626, "beta": 106.22}, "sites": [["Ba", "2a", 0.0003, 0.0947, 0.0009], ["Si", "2a", 0.1103, 0.3759, 0.3648], ["Si", "2a", 0.2932, 0.3655, 0.6798], ["Si", "2a", 0.4202, 0.0269, 0.3442], ["Si", "2a", 0.476, 0.3713, 0.9851], ["Si", "2a", 0.603, 0.0276, 0.6563], ["Si", "2a", 0.6635, 0.3814, 0.2888], ["Si", "2a", 0.8508, 0.3939, 0.5996], ["N", "2a", 0.0718, 0.3885, 0.5407], ["N", "2a", 0.2154, 0.159, 0.3417], ["N", "2a", 0.2559, 0.4156, 0.8487], ["N", "2a", 0.3913, 0.1324, 0.6963], ["N", "2a", 0.4616, 0.4629, 0.1487], ["N", "2a", 0.5137, 0.1171, 0.0003], ["N", "2a", 0.6379, 0.1307, 0.307], ["N", "2a", 0.6744, 0.4996, 0.9486], ["N", "2a", 0.8009, 0.1678, 0.6546], ["N", "2a", 0.881, 0.4223, 0.2352]], "relaxed_in": "r²SCAN", "starting_structure": "a calculated one from the Materials Project"}, "values": {"host_band_gap_eV": 5.27, "stable_charges": [0, -1, -2], "further_charges_may_be_stable": true, "transition_levels": [{"charges": "0/-1", "above_valence_band_eV": null, "below_conduction_band_eV": null}, {"charges": "-1/-2", "above_valence_band_eV": 1.19, "below_conduction_band_eV": 4.09}]}, "ground_state": {"method": "r²SCAN", "program": "our DFT code", "energy_above_hull_meV_per_atom": 0, "magnetic_order": "none"}, "notes_on_the_results": {"notes": ["VASP then ran HSE06 on three of the defect's structures and on the perfect cell, with the atoms held. Those are the states that were stable in r²SCAN or might become so, and the hybrid hasn't tested any other charge. The valence-band top is the perfect cell's highest level, moved by r²SCAN's step from its k-point to the true top, and the gap of 5.3 eV is HSE06's by our DFT code.", "As the Fermi level rises through the gap, the defect's charge goes from 0 to −1, then −2. (0/−1) isn't settled: at a charge of 0, a further hole may well be held like the one before it, but this method can't show by how much. (−1/−2) lies 1.19 eV above the valence-band top and 4.09 eV below the conduction-band bottom. It isn't known whether the defect can turn positive.", "Counting from the valence-band top, the study from r²SCAN's energies, in the same gap, has (0/−1) not settled; (−1/−2) at 1.60 eV. That study's energy at a charge of −1 isn't plain r²SCAN's, whose self-interaction tends to spread a carrier. The trapped hole's energy is taken from its orbital, as calculated in the same structure without that carrier.", "At a charge of −2, its 12 nearest N (at first 2.88 to 3.51 Å away) move about 0.1 Å outwards. At a charge of −1, with one unpaired electron and 74% of the atoms' spin on one N, its 12 nearest N (at first 2.88 to 3.51 Å away) move about 0.1 Å outwards.", "With self-interaction taken out, the study in r²SCAN traps a hole 1.60 eV from the valence-band top, at a charge of −1. Methods can differ by half an eV or more on such a carrier, even on one structure.", "At a charge of +4, +3 and +2 at least one starting structure didn't settle, or rearranged the whole cell, and is left out. At a charge of 0 or above, the vacancy's holes can bond the anions around it in many ways. So further starting structures brought those anions together, or moved one towards the empty site. The most promising new structures, if any, were also relaxed in r²SCAN, and count where it finds them clearly lower. A still lower one isn't ruled out.", "HSE06 often makes so wide a gap too narrow, by a few tenths of an eV or, in the widest, by over 2 eV, so levels may lie further from one edge or both than is given, and one just inside the true gap may be missed."]}, "run_times": {"this_property": ["Our DFT code, r²SCAN single point (36 atoms, 24 k-points): 26 s on 4 vCPUs (AMD EPYC).", "Our DFT code, HSE06 single point with band energies (36 atoms, 12 k-points, bands at 1 k-point): 98 s on 16 vCPUs (AMD EPYC).", "Our DFT code, r²SCAN single point with band energies (36 atoms, 48 k-points, bands at 4 k-points): 15 s on 16 vCPUs (AMD EPYC).", "Our DFT code, r²SCAN DFPT Γ-point phonons, permittivity and Born charges with their ground state (36 atoms, 24 k-points, further k-points of its own for the field's response): 1.8 min on 16 vCPUs (AMD EPYC).", "pydefect, finite-size charge corrections, 48 runs: 2 to 5 s each on 4 vCPUs (AMD EPYC), summing to 2.3 min.", "Its runs, timed or not, include those on the perfect crystal, and the semilocal search for the defect's structures."]}}